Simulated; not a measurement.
{"guest": "Zn", "face": "IrSi(011)", "about": "Zn in place of Ir, from the face inwards. That bears on whether it gathers at the face of a growing film of IrSi, or is buried in it. The face was cut from the crystal with a = 5.56, b = 3.29, c = 6.27 Å, with Si outermost.", "method": "Plane-wave PAW DFT in VASP 6.6.1, with its usual datasets at 450 eV. rev-vdW-DF2 made the structures, from the proposals of the learned potential PET-MAD. RPBE, BEEF-vdW and r²SCAN+rVV10 are single points on those, with all lengths scaled to each one's own lattice. The face is an ideal one, in a small cell with no other defect, and energies are electronic unless they say otherwise. The slab is Ir32Si32, 10.3 Å thick with its lowest 20 atoms held, in a cell of 0.79 nm² by 24.1 Å. Its k-mesh is 3×3 for structures and 4×4 shifted for energies, which are extrapolated from a Gaussian smearing of 0.2 eV, and have a dipole correction. The slab's runs have no spin, and each state was tested for a magnet from one start in rev-vdW-DF2. Against rev-vdW-DF2's, lengths are +0.6% in RPBE, +0.3% in BEEF-vdW, -0.5% in r²SCAN+rVV10. The guest is counted from solid Zn, and the atom that it replaces from solid Ir, which needn't be in equilibrium with this compound.", "search": "One Ir atom was replaced in each of 3 of its planes. At each site, PET-MAD relaxed 32 starts up to 1.5 Å off the site, and DFT the lowest one or two that stayed within 2.4 Å of it and left the other atoms on theirs. Any structure in which whole planes of the film had slid was set aside, even if lower, since these values are for the unfaulted film. The guest may be lower between the atoms, on top of the face, or where a neighbour has filled the site, none of which is sought here, and nor is any barrier.", "known_errors": ["Our check against measurements, mostly quoted ones, had only lone atoms in pure metals, with no halogen and only two on a lattice site. It added the interstitials' zero-point energies. For the deepest H's energy against the enthalpy of solution in the bulk, in 14 cases (H), rev-vdW-DF2 was off by a mean 0.11 eV (24% of their mean size), and by 21% in the changes between them, which met our mark. The first figure is 42% in RPBE, 52% in BEEF-vdW and 23% in r²SCAN+rVV10. For the face's state against the deepest, beside the enthalpy of segregation, in 15 cases (C, S, Si and H), rev-vdW-DF2 was off by a mean 0.29 eV (23% of their mean size), and by 56% in the changes between them, which missed our mark. The first figure is 25% in RPBE, 25% in BEEF-vdW and 30% in r²SCAN+rVV10. Those on a lattice site were off by 0.70 eV (50%) and 0.75 eV (79%), against measurements that we had marked beforehand as weak.", "In random samples, the differences between a case's states and tops moved by a mean 0.01 eV (1% of their mean size) and at most 0.10 eV, in 174 cases, with two more k-points each way in rev-vdW-DF2. Lone atoms' formation energies then moved by a mean 0.01 eV (1% of their mean size) and at most 0.14 eV, in 171 cases. The Bader charges' grid wasn't tested.", "Our DFT code, a second code with its own datasets, differed on the energies between states and tops by a mean 0.02 eV (1% of their mean size) and at most 0.14 eV, in 122 cases, and in r²SCAN+rVV10 by a mean 0.02 eV (1% of their mean size) and at most 0.15 eV, in 122 cases. It didn't repeat the formation energies.", "On lattice sites, a larger slab moved those differences in rev-vdW-DF2 by a mean 0.11 eV (13% of their mean size) and at most 0.53 eV, in 18 cases, and the formation energies by a mean 0.09 eV (5% of their mean size) and at most 0.59 eV, in 20 cases.", "Between the atoms, a larger slab moved those differences in rev-vdW-DF2 by a mean 0.08 eV (4% of their mean size) and at most 0.37 eV, in 9 cases, and the formation energies by a mean 0.05 eV (4% of their mean size) and at most 0.20 eV, in 9 cases.", "With three times the starts, on the same potential, 1 of 119 states and 1 of 15 tops were new or over 0.05 eV lower."], "sites": [{"site_under_the_outermost_atoms_Å": 0.6, "the_guest_lies": "in the site", "formation_energy_eV": {"rev-vdW-DF2": 0.62, "RPBE": 0.8, "BEEF-vdW": 0.84, "r²SCAN+rVV10": 0.8, "range": "0.22 eV, 29% of their mean size", "signs": "agree"}, "energy_over_that_at_3.5_Å_eV": {"rev-vdW-DF2": -0.25, "RPBE": -0.13, "BEEF-vdW": -0.22, "r²SCAN+rVV10": -0.13, "range": "0.12 eV, 66% of their mean size", "signs": "agree"}, "in_rev-vdW-DF2": {"move_off_the_site_Å": 0.48, "height_over_the_clean_face's_outermost_atoms_Å": -0.14, "nearest_neighbours_Å": {"Si": [2.5, 2.52, 2.64, 2.75, 2.88], "Ir": [2.64, 2.89, 2.89]}, "bader_charge_e": 0.35, "largest_move_of_a_film_atom_Å": 0.35, "it_and_its_neighbours_Å": "Zn 0.00 0.00 -0.14; Si -2.38 -0.74 0.10; Si -0.20 2.07 -1.56; Ir 2.05 1.56 -0.73; Si 1.00 -2.42 0.23; Si 2.28 -0.70 -1.52; Si -0.41 -1.34 -2.65; Ir -1.17 -2.57 -0.73; Ir -2.40 1.51 -0.69"}}, {"site_under_the_outermost_atoms_Å": 0.8, "the_guest_lies": "in the site", "formation_energy_eV": {"rev-vdW-DF2": 0.48, "RPBE": 0.65, "BEEF-vdW": 0.68, "r²SCAN+rVV10": 0.59, "range": "0.20 eV, 33% of their mean size", "signs": "agree"}, "energy_over_that_at_3.5_Å_eV": {"rev-vdW-DF2": -0.4, "RPBE": -0.29, "BEEF-vdW": -0.38, "r²SCAN+rVV10": -0.34, "range": "0.11 eV, 31% of their mean size", "signs": "agree"}, "in_rev-vdW-DF2": {"move_off_the_site_Å": 0.38, "height_over_the_clean_face's_outermost_atoms_Å": -0.57, "nearest_neighbours_Å": {"Si": [2.49, 2.55, 2.59, 2.7, 2.83], "Ir": [2.69, 2.74, 2.82]}, "bader_charge_e": 0.36, "largest_move_of_a_film_atom_Å": 0.31, "it_and_its_neighbours_Å": "Zn 0.00 0.00 -0.57; Si 2.22 0.46 -1.60; Si -0.02 -2.45 0.17; Si -1.14 2.12 -1.52; Ir 1.10 2.45 -0.63; Si -2.50 0.52 0.31; Ir -2.14 -1.70 -0.49; Ir 2.19 -1.77 -0.57; Si -1.35 -1.31 -2.68"}}, {"site_under_the_outermost_atoms_Å": 3.5, "the_guest_lies": "in the site", "formation_energy_eV": {"rev-vdW-DF2": 0.87, "RPBE": 0.93, "BEEF-vdW": 1.07, "r²SCAN+rVV10": 0.93, "range": "0.20 eV, 21% of their mean size", "signs": "agree"}, "in_rev-vdW-DF2": {"move_off_the_site_Å": 0.21, "height_over_the_clean_face's_outermost_atoms_Å": -3.32, "nearest_neighbours_Å": {"Si": [2.48, 2.56, 2.62, 2.63, 2.68, 2.75], "Ir": [2.68, 2.74, 2.81, 2.82]}, "bader_charge_e": 0.39, "largest_move_of_a_film_atom_Å": 0.35, "it_and_its_neighbours_Å": "Zn 0.00 0.00 -3.32; Si 0.09 2.36 -2.57; Si -2.22 -0.48 -4.51; Si 1.12 0.59 -5.61; Si -0.83 -1.55 -1.37; Si 2.51 -0.44 -2.48; Ir -1.10 -2.43 -3.62; Ir -0.85 0.81 -0.84; Si 1.15 -2.19 -4.50; Ir 2.18 1.74 -3.67; Ir -2.17 1.79 -3.55"}}], "doubts": ["Some of these results are doubtful; see the notes after them."], "notes_on_the_results": {"doubts": ["The state at 3.5 Å has a whole plane of the film shifted sideways by 0.3 Å, so its energy may depend on the slab's size."]}, "run_times": ["rev-vdW-DF2 single points on a crystal at several volumes in VASP, 3 runs (1 to 8 atoms): 359 to 931 s each on 16 vCPUs (AMD EPYC).", "RPBE single points on a crystal at several volumes in VASP, 3 runs (1 to 8 atoms): 35 to 225 s each on 16 vCPUs (AMD EPYC).", "BEEF-vdW single points on a crystal at several volumes in VASP, 3 runs (1 to 8 atoms): 226 to 875 s each on 16 vCPUs (AMD EPYC, Intel Xeon).", "r²SCAN+rVV10 single points on a crystal at several volumes in VASP, 3 runs (1 to 8 atoms): 80 to 589 s each on 16 vCPUs (AMD EPYC).", "a search with the learned potential PET-MAD, 4 runs (64 atoms): 63 to 78 s each on 16 vCPUs (AMD EPYC).", "rev-vdW-DF2 relaxation of a slab in VASP, with the learned potential PET-MAD choosing the steps, 5 runs (64 atoms): 755 to 1,583 s each on 16 vCPUs (AMD EPYC, Intel Xeon).", "rev-vdW-DF2 single point on a slab in VASP, with Bader's charges by critic2, 4 runs (64 atoms): 441 to 665 s each on 16 vCPUs (AMD EPYC, Intel Xeon).", "RPBE, BEEF-vdW and r²SCAN+rVV10 single points on a slab in VASP, 4 runs (64 atoms): 2,165 to 2,845 s each on 16 vCPUs (AMD EPYC, Intel Xeon).", "rev-vdW-DF2 test for spin in VASP, 4 runs (64 atoms): 1,006 to 1,241 s each on 16 vCPUs (AMD EPYC, Intel Xeon)."]}